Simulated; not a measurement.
{"material": "Mo2CoB2", "structure_type": "space group Immm", "space_group": "Immm (71)", "method": "Plane-wave PAW DFT, on a perfect, fully ordered crystal. r²SCAN, PBEsol and RPBE each relaxed it at 0 K within its space group, and searched its primitive cell for a lower electronic or magnetic state. Each keeps its own lattice. The main method is r²SCAN, whose lattice and moments any further method takes, with no such search. Spin–orbit coupling is left out unless it's named. The linearised Boltzmann equation was solved with harmonic phonons and their couplings from density-functional perturbation theory. It leaves out thermal expansion, anharmonicity, defects, and scattering by other electrons or by spins. A mean resistivity is that of the mean conductivity. A mean free path is the Fermi surface's ρλ over the resistivity, unless it's weighted by the current.", "lab_check": "This method missed its lab check. At room temperature the main method differed from the measured phonon-limited resistivities of 10 compounds by a factor of 1.6 on average (7 too low). Studies of one compound can differ by 70%. It differed from 16 less certain values, most of which include defects' resistance, by a factor of 1.9 on average (15 too low).", "conventional_cell_by_method": {"r²SCAN": {"a_A": 3.1543, "b_A": 4.5376, "c_A": 7.0783}, "PBEsol": {"a_A": 3.1454, "b_A": 4.5181, "c_A": 7.0483}, "RPBE": {"a_A": 3.1827, "b_A": 4.5847, "c_A": 7.1455}}, "primitive_cell_in_r²SCAN": {"vectors_A": [[-1.5772, 2.2688, 3.5391], [1.5772, -2.2688, 3.5391], [1.5772, 2.2688, -3.5391]], "fractional_sites": [["Mo", 0.2993, 0.2993, 0.0], ["Mo", 0.7007, 0.7007, 0.0], ["Co", 0.0, 0.5, 0.5], ["B", 0.2944, 0.0, 0.2944], ["B", 0.7056, 0.0, 0.7056]]}, "by_method": {"r²SCAN": {"resistivity_uohm_cm": {"295 K": {"along a": 20.3, "along b": 15.9, "along c": 26.9, "mean": 20.1}, "373 K": {"along a": 27.4, "along b": 21.2, "along c": 36.2, "mean": 27.0}, "673 K": {"along a": 54.3, "along b": 40.2, "along c": 71.2, "mean": 52.3}}, "at_295_K": {"mean_free_path_nm": {"along a": 5.07, "along b": 5.37, "along c": 5.17}, "current_weighted_mean_free_path_nm": {"along a": 5.4, "along b": 5.84, "along c": 5.54}}, "on_the_0_K_Fermi_surface": {"electron_phonon_coupling": 0.353, "transport_coupling": {"along a": 0.376, "along b": 0.403, "along c": 0.389}, "log_mean_phonon_meV": 31.5, "squared_plasma_energy_eV2": {"along a": 17.2, "along b": 23.2, "along c": 13.6}}}, "PBEsol": {"resistivity_uohm_cm": {"295 K": {"along a": 19.0, "along b": 15.0, "along c": 24.6, "mean": 18.8}, "373 K": {"along a": 25.8, "along b": 20.1, "along c": 33.2, "mean": 25.3}, "673 K": {"along a": 51.6, "along b": 38.3, "along c": 65.6, "mean": 49.4}}, "at_295_K": {"mean_free_path_nm": {"along a": 5.46, "along b": 5.82, "along c": 5.59}, "current_weighted_mean_free_path_nm": {"along a": 5.8, "along b": 6.33, "along c": 5.99}}, "on_the_0_K_Fermi_surface": {"electron_phonon_coupling": 0.312, "transport_coupling": {"along a": 0.337, "along b": 0.356, "along c": 0.345}, "log_mean_phonon_meV": 32.0, "squared_plasma_energy_eV2": {"along a": 16.7, "along b": 21.5, "along c": 13.4}}}, "RPBE": {"resistivity_uohm_cm": {"295 K": {"along a": 21.5, "along b": 16.9, "along c": 28.1, "mean": 21.2}, "373 K": {"along a": 29.0, "along b": 22.5, "along c": 37.8, "mean": 28.5}, "673 K": {"along a": 57.9, "along b": 42.6, "along c": 74.8, "mean": 55.4}}, "at_295_K": {"mean_free_path_nm": {"along a": 5.04, "along b": 5.36, "along c": 5.15}, "current_weighted_mean_free_path_nm": {"along a": 5.34, "along b": 5.79, "along c": 5.51}}, "on_the_0_K_Fermi_surface": {"electron_phonon_coupling": 0.31, "transport_coupling": {"along a": 0.331, "along b": 0.354, "along c": 0.342}, "log_mean_phonon_meV": 30.1, "squared_plasma_energy_eV2": {"along a": 15.2, "along b": 19.8, "along c": 12.0}}}, "r²SCAN with spin–orbit coupling": {"resistivity_uohm_cm": {"295 K": {"along a": 21.1, "along b": 16.4, "along c": 27.1, "mean": 20.6}, "373 K": {"along a": 28.5, "along b": 21.9, "along c": 36.5, "mean": 27.7}, "673 K": {"along a": 56.3, "along b": 41.3, "along c": 72.0, "mean": 53.7}}, "at_295_K": {"mean_free_path_nm": {"along a": 4.99, "along b": 5.31, "along c": 5.14}, "current_weighted_mean_free_path_nm": {"along a": 5.3, "along b": 5.77, "along c": 5.52}}, "on_the_0_K_Fermi_surface": {"electron_phonon_coupling": 0.351, "transport_coupling": {"along a": 0.374, "along b": 0.399, "along c": 0.385}, "log_mean_phonon_meV": 31.5, "squared_plasma_energy_eV2": {"along a": 16.7, "along b": 22.4, "along c": 13.4}}}}, "mean_resistivity_at_295_K": {"range_across_methods_as_percent_of_their_mean": 12.0, "over_copper's_in_the_same_functional": {"r²SCAN": 12.1, "PBEsol": 11.6, "RPBE": 11.4, "r²SCAN with spin–orbit coupling": 12.4}}, "convergence_in_r²SCAN_at_295_K": {"meshes": {"electrons": [25, 25, 25], "phonons": [5, 5, 5], "scattering": [20, 20, 20]}, "compared_with": "only a scattering mesh of half the divisions", "largest_change_of_the_resistivity_along_an_axis_percent": 0.5}, "run_times": ["r²SCAN relaxation of the crystal, with a search for lower electronic states, in the DFT code (5 atoms): 712 s on 32 vCPUs (Intel Xeon).", "PBEsol relaxation of the crystal, with a search for lower electronic states, in the DFT code (5 atoms): 367 s on 32 vCPUs (Intel Xeon).", "RPBE relaxation of the crystal, with a search for lower electronic states, in the DFT code (5 atoms): 244 s on 32 vCPUs (AMD EPYC).", "r²SCAN phonons and phonon-limited resistivity, in the DFT code, 2 runs (5 atoms): 336 to 345 s each on one H100.", "PBEsol phonons and phonon-limited resistivity, in the DFT code, 2 runs (5 atoms): 123 to 161 s each on one H100.", "RPBE phonons and phonon-limited resistivity, in the DFT code, 2 runs (5 atoms): 131 to 207 s each on one H100.", "r²SCAN with spin–orbit coupling phonons and phonon-limited resistivity, in the DFT code, 2 runs (5 atoms): 2,353 to 2,413 s each on one H100."]}